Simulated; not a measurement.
{"formula": "ScMnRh2", "space_group": "P4/mmm", "property": "surface energy and work function", "of": {"face": "(0 0 1)", "terminations": ["ScMn, with 2 Rh at 1.58 Å beneath it as cut", "2 Rh, with ScMn at 1.58 Å beneath it as cut"]}, "method": {"name": "r²SCAN on a slab", "program": "dft", "known_error": "In our r²SCAN tests on four faces of Fe and Ni, work functions were 0.25 to 1.0 eV too low, and Fe's mean surface energy matched measurement; other magnets' are untested."}, "notes": ["The slab was started in the crystal's magnetic order, and no other was tried at the face.", "The surface stress is rough: in our test on one face of a metal, it went from 0.8 to 1.9 N/m with the mesh and the thickness.", "The moments are sizes, for each element's outermost atoms, however deep those lie. Each is within a sphere whose radius is about 0.4 of its atom's shortest bond, so a change in that bond at the face changes the value by that alone.", "The slab's two sides differ, so its energy and stress are their means, and any pair of numbers is in the order of the terminations.", "The slab is bare and stoichiometric. A learned potential (PET-OMat) chose its cut and starting positions, from which r²SCAN relaxed it, with its middle held. A reconstruction may have been missed, and no other thickness was tried.", "The remaining notes are on the crystal's structure and ground state.", "r²SCAN can give a metal moments that are too large, or that the real one lacks, and can choose the wrong order."], "structure": {"cell": {"a": 4.384, "c": 3.158}, "sites": [["Sc", "1a", 0, 0, 0], ["Mn", "1c", 0.5, 0.5, 0], ["Rh", "2e", 0, 0.5, 0.5]], "relaxed_in": "r²SCAN", "starting_structure": "a calculated one from the Open Quantum Materials Database", "slab": {"atoms": 16, "thickness_A": 12.6, "surface_cell": {"a": 4.38, "b": 4.38, "gamma": 90.0}}}, "values": {"mean_surface_energy_J_per_m2": 2.19, "work_function_eV": [2.88, 4.23], "mean_tensile_surface_stress_averaged_over_directions_N_per_m": 1.3, "outer_atoms_move_out_from_slab_middle_A": [{"Sc": 0.04, "Mn": -0.12}, {"Rh": -0.19}], "moment_within_spheres_of_topmost_atoms_μB": [{"Mn": 4.05, "Rh": 0.42}, {"Mn": 3.8, "Rh": 0.36}], "their_moment_within_spheres_in_the_crystal_μB": [{"Mn": 3.97, "Rh": 0.41}, {"Mn": 3.97, "Rh": 0.41}]}, "ground_state": {"method": "r²SCAN", "program": "dft", "energy_above_hull_meV_per_atom": 0, "magnetic_order": "ferromagnetic"}, "notes_on_the_results": {"notes": ["The cut breaks 20.8 Mn–Rh (2.70 Å), 20.8 Sc–Rh (2.70 Å), 10.4 Rh–Rh (3.16 Å), 5.2 Mn–Mn (3.16 Å) and 5.2 Sc–Sc (3.16 Å) bonds per nm², for the two new faces together.", "Another cut of this face gives 2.11 J/m²."]}, "run_times": {"this_property": ["The learned potential PET-OMat, first guess at the structure, which DFT may not use (4 atoms): 8 s on 4 vCPUs (Intel Xeon).", "The learned potential PET-OMat, screening and relaxations of candidate slabs, 3 runs (at most 96 atoms): from 17 s (1 face) to 79 s (13 faces) on 16 vCPUs (Intel Xeon), summing to 2.0 min.", "r²SCAN relaxation in a fixed cell, 4 runs (spin-polarised, cell with vacuum): from 39 s (12 atoms, 108 k-points, 4 steps) to 2.7 min (32 atoms, 36 k-points, 5 steps) on 16 vCPUs (Intel Xeon), summing to 5.4 min.", "r²SCAN single point, 5 runs (spin-polarised): from 12 s (8 atoms, 1,701 k-points) to 2.9 min (32 atoms, 81 k-points, cell with vacuum) on 16 vCPUs (Intel Xeon), summing to 6.0 min.", "r²SCAN single point, 3 runs (4 atoms, spin-polarised): from 27 s (3,549 k-points) to 97 s (3,000 k-points) on 4 vCPUs (Intel Xeon), summing to 2.6 min.", "Together these used 3.8 vCPU-hours.", "These runs were for 4 cuts of its faces together."]}}